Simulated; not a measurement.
{"material": "amorphous SiO₂/largely crystalline HfO₂ with an oxide layer of Gd", "family": "dipole layers between amorphous silica and largely crystalline hafnia", "design": {"dopant": "Gd", "codopant": null, "share": 50}, "added_cations_1e14_per_cm2": {"Gd": 7.26}, "method": "Learned potentials made this structure. NEP89 quenched the two films, and PET-MAD relaxed them, and then, with every mass set to 25 u, melted the middle of the stack at 5000 K, held it at 3200 K for 4.5 ps, cooled it to 1400 K in 9 ps and then to 100 K, and relaxed it. r²SCAN in VASP at 420 eV (PAW, Γ point, dipole correction) then relaxed it for up to 12 steps, towards 0.12 eV/Å. Atoms tagged 0 stayed where the potentials put them, and those tagged 2 moved as one body. A threshold shift is the vacuum step of a blank, which is the same stack with a layer of HfO₂, less this stack's. The learned potential is poor for open 4f shells, so it melted Y in place of Gd, and only the DFT relaxation tells the two apart. There Gd is trivalent, with its 4f electrons held in the core, so their levels are left out of the gap. Our DFT code has no PAW file of Eu, Gd or Yb with 4f in the core, so VASP calculated these cells. The undoped ones are our DFT code's.", "check_against_measurements": "This method missed its check: for six elements, differences between mean shifts were 0.32 V off, where 0.25 was allowed and predicting no change gives 0.44. That supports a large change's direction, and not its size. The other quantities are unchecked. Measured with Gd alone, in other stacks: about −0.35 V from a cap of unknown dose, though +0.11 V without the gate's silicon overlayer (Caraveo-Frescas et al., Applied Physics Letters, 2012).", "limits": "There is no silicon channel, gate metal or fixed charge, and the layer was put at the interface by hand. The potentials have no explicit long-range electrostatics. PET-MAD's energies favour large dipoles more than r²SCAN's do, so it probably exaggerates differences between layers. The slab's free faces can set its gap. The melt's height is fixed by an assumed volume for each oxide, which the added thickness mostly repeats.", "note": "This is one small glass. Its step scatters from glass to glass by 0.6 to 1.2 V, depending on the layer, so only the mean of many is a prediction. A state's shares are of its weight inside VASP's PAW spheres, and another division would give other shares.", "zero_of_the_shifts": "The blank only adds HfO₂ to HfO₂, which should shift nothing, yet its vacuum step lies 0.26 ± 0.05 V from that of the stack with no layer, for an unknown cause. So the zero of these shifts is unsure by about that much, and those from the blank were mostly more negative than the measured ones.", "threshold_shift_of_all_cells_V": {"mean": -0.396, "standard_error": 0.07, "cells": 127, "mean_from_the_stack_with_no_layer": -0.132}, "r2SCAN": {"vacuum_step_hafnia_less_silica_eV": 0.164, "slab_gap_eV": 3.879, "highest_filled_state_shares": {"O": 0.95, "Si": 0.0, "Hf": 0.05, "Gd": 0.0}, "lowest_empty_state_shares": {"O": 0.35, "Si": 0.16, "Hf": 0.02, "Gd": 0.46}, "threshold_shift_V": -1.559, "largest_force_left_eV_per_angstrom": 0.146, "dopants": {"Gd": {"effective_coordination_number": 4.92, "oxygen_bond_angstrom": 2.26, "share_of_its_oxygens_on_Si": 0.34, "share_of_its_oxygens_on_Hf": 0.66}}, "Si_O_Si_bridges": 43, "oxygens_on_one_Si": 10, "O_O_bonds": 0}, "structure_from_the_learned_potentials": {"cell_angstrom": [10.5, 10.5, 29.0], "elements": "O O Si O Si O O O O O Si Si O O O O O O O Si O O Si O O O O O Si O O O O Si O Si O Si O O Si O O O Si O O O Si O Si Si Si Si Si O O O O O O O O O Si Si Si Si O Si O Si O O O Hf O O O O O O O Hf Hf O O O O O Hf Hf O O O O O O Hf Hf O O Hf O Hf O O Hf Hf O Hf Hf O O Hf O Hf O O Hf O O O O O O Hf O Hf O O Hf O O O Hf O Hf Hf O O Hf Hf O Gd Gd Gd O O O O O O Gd O O Gd O Gd O O O Gd Gd", "tags": "11101100100001111100010011001010101110101001101101000000001100000111111121221212111222211121221111211111122112211222122221212222112211121122211211111111111111111111", "positions_angstrom": [[4.654, 4.083, 10.806], [10.159, 4.649, 9.33], [2.338, 0.404, 9.385], [2.556, 7.418, 8.611], [0.188, 1.265, 11.116], [2.402, 3.64, 12.281], [2.048, 0.667, 7.784], [3.734, 3.728, 5.851], [1.577, 9.542, 9.73], [0.396, 8.59, 7.567], [4.088, 7.032, 8.261], [5.14, 9.681, 6.732], [4.251, 5.845, 7.174], [10.426, 10.311, 11.702], [3.779, 8.671, 11.462], [10.008, 2.32, 12.174], [0.272, 7.304, 9.848], [0.621, 5.459, 11.652], [7.866, 5.01, 7.462], [4.957, 4.532, 6.535], [5.914, 10.472, 7.933], [8.193, 10.463, 9.277], [1.022, 4.642, 8.424], [4.654, 8.32, 7.471], [7.766, 2.13, 10.826], [6.077, 9.106, 10.061], [7.579, 8.41, 7.762], [7.849, 2.363, 8.201], [8.365, 2.602, 12.298], [9.134, 9.117, 5.69], [2.696, 7.898, 16.061], [1.551, 3.405, 7.513], [6.937, 4.522, 9.733], [1.189, 8.236, 8.915], [5.271, 0.295, 12.047], [10.187, 5.889, 10.391], [4.214, 7.614, 13.845], [7.139, 3.821, 8.281], [3.14, 6.163, 11.816], [9.204, 5.132, 5.319], [2.168, 4.938, 11.336], [6.347, 9.361, 5.656], [3.873, 10.435, 6.059], [2.139, 4.812, 9.653], [4.832, 9.772, 10.888], [7.524, 7.031, 5.575], [6.338, 5.944, 11.809], [1.811, 1.444, 10.587], [2.306, 0.413, 6.201], [3.913, 0.287, 9.866], [7.704, 5.474, 5.913], [7.001, 9.549, 8.757], [0.225, 5.644, 5.706], [2.143, 3.384, 5.971], [7.676, 8.526, 6.137], [5.615, 3.677, 7.752], [6.231, 4.824, 5.507], [2.024, 1.841, 5.467], [4.961, 6.473, 9.533], [10.041, 1.612, 9.649], [0.423, 7.21, 5.25], [0.58, 5.734, 7.3], [1.295, 9.807, 5.535], [1.266, 4.502, 5.142], [0.193, 8.676, 5.975], [3.182, 7.612, 12.551], [7.937, 5.77, 12.151], [8.442, 1.543, 9.479], [8.71, 6.267, 10.819], [5.654, 5.27, 10.437], [7.488, 1.823, 13.373], [4.055, 8.428, 15.345], [9.12, 6.967, 22.024], [6.945, 1.032, 15.938], [7.37, 9.72, 23.797], [5.623, 8.431, 23.418], [7.301, 5.554, 20.157], [2.124, 4.447, 21.834], [4.097, 8.574, 19.378], [3.874, 2.037, 23.856], [3.726, 3.112, 19.486], [7.096, 9.466, 14.227], [9.438, 7.926, 18.875], [9.126, 3.188, 23.422], [0.372, 0.603, 22.323], [5.628, 4.439, 21.837], [0.376, 2.037, 23.851], [3.88, 0.482, 20.245], [0.328, 10.463, 20.134], [9.92, 9.664, 14.796], [9.121, 8.432, 23.416], [8.987, 9.68, 19.665], [3.867, 9.721, 23.792], [7.371, 7.28, 23.844], [5.628, 0.454, 18.167], [5.774, 3.021, 17.928], [3.894, 5.578, 20.172], [8.69, 0.072, 17.84], [7.372, 5.848, 22.317], [7.396, 1.702, 18.057], [7.517, 3.022, 19.68], [4.48, 2.212, 13.772], [5.615, 9.762, 19.778], [0.43, 3.128, 19.609], [2.221, 9.778, 19.605], [3.869, 7.282, 23.843], [3.872, 4.477, 23.789], [2.087, 4.266, 19.744], [8.331, 9.918, 15.868], [0.368, 9.723, 23.788], [3.87, 5.85, 22.317], [9.282, 4.562, 16.169], [5.511, 5.574, 18.02], [7.376, 2.035, 23.858], [3.873, 0.603, 22.329], [0.374, 4.478, 23.785], [5.904, 0.688, 14.185], [5.626, 9.69, 21.839], [2.123, 6.97, 22.019], [5.626, 3.186, 23.424], [2.125, 1.718, 22.035], [7.422, 0.478, 20.17], [5.622, 6.964, 22.027], [1.697, 8.045, 18.742], [2.12, 9.693, 21.834], [9.124, 4.442, 21.834], [2.125, 3.189, 23.42], [5.625, 1.714, 22.042], [3.968, 1.626, 18.137], [0.508, 4.152, 15.118], [9.123, 1.718, 22.038], [7.374, 0.6, 22.33], [0.363, 5.661, 20.18], [3.423, 4.961, 15.166], [7.892, 8.079, 16.405], [2.121, 8.434, 23.413], [10.421, 6.417, 16.344], [5.636, 4.325, 19.651], [0.371, 5.852, 22.312], [7.377, 4.476, 23.792], [9.116, 9.693, 21.837], [9.205, 4.074, 19.78], [0.354, 6.666, 18.333], [0.372, 7.282, 23.839], [7.469, 6.862, 18.241], [5.296, 4.228, 16.193], [2.508, 3.1, 14.692], [8.253, 4.225, 12.527], [4.393, 9.966, 15.016], [1.683, 7.816, 13.19], [7.386, 5.201, 15.646], [2.035, 5.38, 18.052], [2.418, 0.434, 18.051], [4.062, 2.272, 11.642], [3.656, 2.582, 16.435], [9.148, 5.282, 18.145], [10.096, 8.697, 13.002], [5.172, 7.64, 16.258], [3.672, 6.954, 18.101], [7.094, 8.491, 19.535], [8.444, 6.845, 13.263], [8.743, 2.924, 17.143], [1.634, 6.239, 15.057], [6.8, 7.314, 14.73]]}, "structure_after_r2SCAN": {"cell_angstrom": [10.5, 10.5, 29.0], "elements": "O O Si O Si O O O O O Si Si O O O O O O O Si O O Si O O O O O Si O O O O Si O Si O Si O O Si O O O Si O O O Si O Si Si Si Si Si O O O O O O O O O Si Si Si Si O Si O Si O O O Hf O O O O O O O Hf Hf O O O O O Hf Hf O O O O O O Hf Hf O O Hf O Hf O O Hf Hf O Hf Hf O O Hf O Hf O O Hf O O O O O O Hf O Hf O O Hf O O O Hf O Hf Hf O O Hf Hf O Gd Gd Gd O O O O O O Gd O O Gd O Gd O O O Gd Gd", "tags": "11101100100001111100010011001010101110101001101101000000001100000111111121221212111222211121221111211111122112211222122221212222112211121122211211111111111111111111", "positions_angstrom": [[4.602, 4.189, 10.762], [10.148, 4.639, 9.314], [2.331, 0.401, 9.371], [2.556, 7.418, 8.611], [0.2, 1.344, 11.05], [2.297, 3.661, 12.177], [2.048, 0.667, 7.784], [3.734, 3.728, 5.851], [1.561, 9.549, 9.724], [0.396, 8.59, 7.567], [4.088, 7.032, 8.261], [5.14, 9.681, 6.732], [4.251, 5.845, 7.174], [10.366, 10.402, 11.605], [3.753, 8.713, 11.369], [10.07, 2.415, 12.128], [0.248, 7.306, 9.807], [0.564, 5.498, 11.621], [7.866, 5.01, 7.462], [4.957, 4.532, 6.535], [5.914, 10.472, 7.933], [8.2, 10.471, 9.261], [1.022, 4.642, 8.424], [4.654, 8.32, 7.471], [7.827, 2.157, 10.803], [6.084, 9.124, 10.059], [7.579, 8.41, 7.762], [7.849, 2.363, 8.201], [8.412, 2.669, 12.264], [9.134, 9.117, 5.69], [2.509, 8.077, 15.79], [1.551, 3.405, 7.513], [6.919, 4.531, 9.726], [1.189, 8.236, 8.915], [5.228, 0.377, 11.943], [10.14, 5.91, 10.348], [4.137, 7.694, 13.726], [7.139, 3.821, 8.281], [3.073, 6.228, 11.744], [9.204, 5.132, 5.319], [2.113, 4.998, 11.294], [6.347, 9.361, 5.656], [3.873, 10.435, 6.059], [2.13, 4.854, 9.623], [4.806, 9.812, 10.82], [7.524, 7.031, 5.575], [6.321, 6.0, 11.788], [1.823, 1.462, 10.556], [2.306, 0.413, 6.201], [3.911, 0.281, 9.768], [7.704, 5.474, 5.913], [7.001, 9.549, 8.757], [0.225, 5.644, 5.706], [2.143, 3.384, 5.971], [7.676, 8.526, 6.137], [5.615, 3.677, 7.752], [6.231, 4.824, 5.507], [2.024, 1.841, 5.467], [4.999, 6.529, 9.51], [10.069, 1.67, 9.571], [0.423, 7.21, 5.25], [0.58, 5.734, 7.3], [1.295, 9.807, 5.535], [1.266, 4.502, 5.142], [0.193, 8.676, 5.975], [3.082, 7.691, 12.452], [7.93, 5.826, 12.094], [8.467, 1.547, 9.457], [8.653, 6.299, 10.725], [5.654, 5.323, 10.417], [7.547, 1.907, 13.342], [3.913, 8.596, 15.185], [8.641, 7.193, 21.635], [6.709, 1.125, 15.753], [6.891, 9.946, 23.408], [5.144, 8.657, 23.029], [6.819, 5.759, 19.777], [1.646, 4.673, 21.445], [3.584, 8.777, 19.14], [3.395, 2.263, 23.467], [3.233, 3.345, 19.104], [7.093, 9.644, 13.919], [8.966, 8.115, 18.578], [8.648, 3.414, 23.033], [-0.107, 0.829, 21.934], [5.149, 4.665, 21.448], [-0.103, 2.263, 23.462], [3.415, 0.724, 19.853], [-0.138, 10.67, 19.785], [9.876, 9.934, 14.7], [8.642, 8.658, 23.027], [8.534, 9.85, 19.349], [3.389, 9.947, 23.403], [6.893, 7.506, 23.455], [5.163, 0.588, 17.795], [5.307, 3.1, 17.594], [3.41, 5.789, 19.801], [8.366, 0.296, 17.579], [6.893, 6.074, 21.929], [6.949, 1.834, 17.813], [7.02, 3.244, 19.365], [4.604, 2.462, 13.706], [5.132, 9.941, 19.419], [-0.056, 3.374, 19.223], [1.736, 9.97, 19.243], [3.39, 7.508, 23.455], [3.393, 4.703, 23.4], [1.598, 4.481, 19.37], [8.198, 10.1, 15.657], [-0.111, 9.948, 23.399], [3.392, 6.076, 21.929], [8.84, 4.736, 15.907], [5.052, 5.632, 17.628], [6.897, 2.261, 23.47], [3.394, 0.829, 21.941], [-0.105, 4.704, 23.396], [5.834, 0.804, 14.008], [5.147, 9.916, 21.45], [1.644, 7.196, 21.631], [5.148, 3.411, 23.035], [1.646, 1.943, 21.646], [6.943, 0.689, 19.783], [5.143, 7.19, 21.638], [1.218, 8.263, 18.352], [1.641, 9.919, 21.445], [8.646, 4.668, 21.445], [1.646, 3.415, 23.031], [5.146, 1.94, 21.653], [3.508, 1.771, 17.853], [0.077, 4.265, 14.91], [8.644, 1.944, 21.649], [6.895, 0.826, 21.942], [-0.102, 5.878, 19.808], [2.985, 4.973, 14.822], [7.722, 8.267, 16.067], [1.642, 8.66, 23.024], [10.001, 6.596, 16.014], [5.184, 4.474, 19.268], [-0.108, 6.078, 21.923], [6.898, 4.702, 23.403], [8.637, 9.919, 21.448], [8.706, 4.3, 19.405], [-0.129, 6.89, 18.002], [-0.106, 7.508, 23.451], [6.921, 7.072, 17.831], [4.883, 4.153, 15.692], [1.887, 3.133, 14.48], [8.276, 4.29, 12.448], [4.282, 10.096, 14.732], [1.577, 7.946, 13.022], [7.017, 5.365, 15.282], [1.551, 5.594, 17.659], [1.953, 0.593, 17.684], [4.038, 2.371, 11.616], [3.163, 2.651, 16.12], [8.671, 5.523, 17.799], [9.936, 8.834, 12.956], [5.029, 7.891, 16.152], [3.272, 7.098, 17.864], [6.619, 8.71, 19.165], [8.425, 6.93, 13.168], [8.266, 3.143, 16.924], [1.322, 6.374, 14.897], [6.573, 7.49, 14.403]]}, "run_times": ["melt and quench of 2 cells with the learned potential PET-MAD, 64 runs (164 atoms): 2,354 to 4,982 s each on 4 vCPUs (AMD EPYC, Intel Xeon).", "r²SCAN relaxation in VASP, 128 runs (164 atoms): 1,077 to 14,718 s each on 16 vCPUs (AMD EPYC, Intel Xeon).", "HSE06 single point in VASP, 4 runs (164 atoms): 1,086 to 1,858 s each on 16 vCPUs (AMD EPYC)."]}